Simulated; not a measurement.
{"formula": "NiPtZn6", "space_group": "Fmmm", "property": "plasma frequency and Fermi velocity", "method": {"name": "r²SCAN", "program": "The DFT code and BoltzTraP2 26.3.1", "known_error": "In our tests on 28 metals, its plasma frequencies missed the measured ones by 13% in the median and were mostly too high, most of all in the magnets Fe and FeSn, at 1.7 and 2.6 times the measured."}, "notes": ["BoltzTraP2 interpolated the bands from 2271 irreducible k-points. The sums over the Fermi surface are at 300 K, without spin–orbit coupling. The plasma frequency is Drude's, unscreened. All electrons are taken to have one mean free path λ, which isn't calculated. Correlations that make electrons heavier are left out."], "values": {"plasma_frequency_eV": 7.26, "rms_fermi_velocity_1e5_m_per_s": 9.55, "resistivity_times_mean_free_path_1e-16_ohm_m2": 9.51, "lowest_plasma_frequency_eV": 6.51, "highest_plasma_frequency_eV": 8.0, "resistivity_times_mean_free_path_along_best_axis_1e-16_ohm_m2": 8.17, "resistivity_times_mean_free_path_along_worst_axis_1e-16_ohm_m2": 11.7}, "structure": {"cell": {"a": 5.468, "b": 7.383, "c": 10.656}, "sites": [["Ni", "4a", 0, 0, 0], ["Pt", "4b", 0, 0, 0.5], ["Zn", "8i", 0, 0, 0.2447], ["Zn", "16j", 0.25, 0.25, 0.1205]], "relaxed_in": "r²SCAN", "starting_structure": "a calculated one from the Alexandria database"}, "ground_state": {"method": "r²SCAN", "program": "dft", "energy_above_hull_meV_per_atom": 86, "magnetic_order": "none"}, "notes_on_the_results": {"notes": ["The plasma frequency is 8.00 eV along b, 7.19 along c and 6.51 along a, with a root mean square of 7.26. On their own k-mesh, these sums have 0.30 states per eV and atom at the Fermi level.", "The resistivity times λ is 8.17 × 10⁻¹⁶ Ω m² along b, 9.32 along c and 11.7 along a, with a harmonic mean of 9.51."]}, "run_times": {"this_property": ["r²SCAN single point with band energies (8 atoms, 432 k-points, bands at 129 k-points): 36 s on 4 vCPUs (Intel Xeon).", "r²SCAN single point with band energies, 7 runs (8 atoms, 432 k-points): from 8 s (bands at 323 k-points) to 17 s (bands at 1,135 k-points) on 16 vCPUs (AMD EPYC), summing to 93 s.", "BoltzTraP2, band interpolation and Boltzmann transport, 4 runs (8 atoms, 6 bands): from 14 s (779 irreducible k-points) to 36 s (2,271 irreducible k-points) on 4 vCPUs, summing to 88 s.", "Together these used 33 vCPU-minutes."]}}